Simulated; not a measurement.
{"formula": "KLiNpCl5", "space_group": "C2/c", "property": "relaxed structure and formation energy", "method": {"name": "r²SCAN+rVV10", "program": "dft", "known_error": "On compounds of Pa to Cm in our tests, with or without rVV10, it missed over 50 measured formation enthalpies by 0.07 to 0.08 eV per atom and 147 volumes by 2.2% on average."}, "notes": ["A learned potential took the relaxation's first steps, and DFT finished it. No distortion of lower symmetry was looked for, except any that an order of spins or orbitals brings, so the crystal may be unstable against one.", "The values with spin–orbit coupling rest on a further run, with no atom moved and the spins started along c. All the others leave it out. With Pa to Cm we haven't tested the coupling's effect on the formation energy against measurement, and it can differ much between functionals and between programs.", "The hull is built from a list of measured and predicted phases of these elements, in the same method. Most of those were relaxed by a learned potential and then loosely by DFT, which in a few left the potential's cell as it was.", "In our tests the cohesive energies of Th to Cm missed by up to 1 eV per atom.", "A label such as Cl1 counts that element's sites, in the structure's order.", "The formation energy is relative to bcc K, bcc Li, α-Np and Cl₂ molecules.", "Our list of phases has no other structure of this formula, so none was compared.", "A partly filled 5f shell has several states in r²SCAN, and a calculation can end in one that is up to 0.1 eV per atom above the lowest, with another gap and another ranking of the magnetic orders.", "The moments on neptunium are the spins alone, without the orbital moment, which opposes the spin and is usually as large or larger. The real moments on neptunium, and their order, may be quite different, or they may vanish.", "Neptunium has no stable isotope, so this crystal is radioactive.", "With spin–orbit coupling a gap in r²SCAN+rVV10 is usually too narrow, so it needn't be nearer the real one than the gap without.", "r²SCAN+rVV10 can choose the wrong magnetic order, or give one to a crystal that really has none."], "caution": "Some of these results are doubtful; see the notes after them.", "values": {"formation_energy_eV_per_atom": -2.305, "energy_above_hull_meV_per_atom": 85, "cohesive_energy_eV_per_atom": 4.06, "band_gap_eV": 1.79, "gap_is_direct": false, "least_direct_gap_eV": 1.8, "density_g_per_cm3": 3.27, "volume_Å3_per_atom": 29.26, "magnetic_order": "ferromagnetic", "kind_of_order_is_decided_in_this_method": false, "net_moment_μB_per_formula_unit": 4.0, "formation_energy_with_spin_orbit_eV_per_atom": -2.275, "band_gap_with_spin_orbit_eV": 1.63, "dimensions_of_bonding": 3, "is_polar": false, "nearest_neighbours_Å": {"Li–Cl": 2.35, "Np–Cl": 2.73, "K–Cl": 3.08}, "neighbours": {"K": "9 Cl (3 at 3.08, 2 at 3.13 and 4 at 3.94 Å) and 1 Li at 3.87 Å", "Li": "4 Cl (2 at 2.35 and 2 at 2.40 Å) [LiCl₄ tetrahedron, angles 104 to 117°]", "Np": "6 Cl (2 at 2.73, 2 at 2.74 and 2 at 2.75 Å) [NpCl₆ octahedron, angles 83 to 97°]", "Cl1": "2 Np at 2.74 Å (126° apart) and 1 K at 3.08 Å", "Cl2": "1 Li at 2.35 Å, 1 Np at 2.73 Å and 2 K at 3.08 and 3.94 Å", "Cl3": "1 Li at 2.40 Å, 1 Np at 2.75 Å and 2 K at 3.13 and 3.94 Å"}, "lowest_mixture_of_other_formulas": [{"formula": "K2NpCl5", "space_group": "Pnma", "share_of_atoms": 0.5, "formation_energy_eV_per_atom": -2.452, "structure_is_by_analogy": true}, {"formula": "LiCl", "space_group": "Fm-3m", "share_of_atoms": 0.25, "formation_energy_eV_per_atom": -2.126, "structure_is_from": "the Materials Project"}, {"formula": "NpCl3", "space_group": "P6_3/m", "share_of_atoms": 0.25, "formation_energy_eV_per_atom": -2.533, "structure_is_from": "the Materials Project"}], "energy_above_that_mixture_meV_per_atom": 85}, "structure": {"cell": {"a": 8.677, "b": 11.95, "c": 9.739, "beta": 112}, "sites": [["K", "4e", 0, 0.3626, 0.25], ["Li", "4e", 0, 0.6861, 0.25], ["Np", "4a", 0, 0, 0], ["Cl", "4e", 0, 0.1048, 0.25], ["Cl", "8f", 0.1289, 0.1998, 0.6285], ["Cl", "8f", 0.1794, 0.432, 0.9435]], "relaxed_in": "r²SCAN+rVV10", "before_relaxation": {"source": "a calculated one from the Alexandria database", "space_group": "C2/c", "cell": {"a": 8.988, "b": 12.172, "c": 10.092, "beta": 114.05}, "sites": [["K", "4e", 0, 0.3525, 0.25], ["Li", "4e", 0, 0.689, 0.25], ["Np", "4a", 0, 0, 0], ["Cl", "4e", 0, 0.0914, 0.25], ["Cl", "8f", 0.1187, 0.1997, 0.6222], ["Cl", "8f", 0.1853, 0.4361, 0.9283]]}}, "notes_on_the_results": {"notes": ["Through its 4 Cl, Li shares corners with 4 Np. Through its 6 Cl, Np shares corners with 4 Li and 2 Np (Np–Cl–Np 126°). That count leaves out K.", "The magnetic order is undecided, since the lowest states are too close to rank with confidence.", "The band gap is indirect, from Γ to the zone-boundary point k = (0, 1, 0). Both edges of the gap belong to the majority spin. The least direct gap within one spin lies at Γ. r²SCAN puts the filled 5f levels of neptunium too high and the empty ones too low, so the real gap may be much wider than r²SCAN's, as it was by 1.5 to 2 eV in our tests of three dioxides. Here k is in the reciprocal axes of the conventional cell."]}, "run_times": {"relaxation_and_ground_state": ["The learned potential PET-OMat, first guess at the structure, which DFT may not use (16 atoms): 7 s on 4 vCPUs (AMD EPYC).", "r²SCAN+rVV10 single point, 19 runs (spin-polarised): from 24 s (16 atoms, 3×3×3 k-mesh, light settings) to 17 min (32 atoms, 48 k-points) on 16 vCPUs (Intel Xeon), summing to 1.7 h.", "r²SCAN+rVV10 single point (32 atoms, 60 k-points, spin-polarised): 9.8 min on 32 vCPUs (Intel Xeon).", "r²SCAN+rVV10 relaxation, with its SCF unconverged (16 atoms, 3×3×3 k-mesh, spin-polarised): 1.9 min on 16 vCPUs (AMD EPYC).", "r²SCAN+rVV10 relaxation (16 atoms, 3×3×3 k-mesh, spin-polarised, 9 steps): 14 min on 16 vCPUs (Intel Xeon).", "r²SCAN+rVV10 single point with band energies, 3 runs (16 atoms, spin-polarised): from 3.3 min (16 k-points, bands at 17 k-points) to 4.3 min (96 k-points, bands at 11 k-points) on 16 vCPUs (Intel Xeon), summing to 12 min.", "r²SCAN+rVV10+SOC single point with band energies, 2 runs (16 atoms, 16 k-points): 20 min (bands at 17 k-points) and 28 min (with a search for the band edges over many further k-points) on 16 vCPUs (Intel Xeon).", "Together these used 52 vCPU-hours."]}}